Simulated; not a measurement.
{"formula": "Cd2SnSiP4", "space_group": "I-4", "property": "point defect", "of": {"defect": "Mn on Sn's site"}, "method": {"name": "HSE06 supercell at one k-point, with the atoms held where r²SCAN left them after a search in PBEsol, and corrected for its size", "program": "VASP 6.6.1, with our DFT code for the band gap and the permittivities, and pydefect 0.10.1 for the correction", "known_error": "Twelve levels of V to Ni in five semiconductors, none an oxide or halide, lay 0.2 eV too near the valence band on average and up to 0.75."}, "notes": ["Charges from +3 to −3 were calculated, in a supercell of 48 atoms whose images lie 10.7 Å apart. There, at one mean-value k-point, away from Γ, VASP relaxed 35 defect structures with PBEsol, and then, with r²SCAN, the best at each charge that the defect held. A relaxation stops, often at its first step in the second functional, once it is predicted to gain under 4 meV more in the first or 8 meV in the second, and that gain is counted. One that runs out of steps may have up to 50 meV left. The size correction (after Kumagai and Oba) uses a static permittivity of 12.7 to 13.0 by axis.", "Where Mn has a partly filled d or f shell, its levels are less sure, since its structures and spins come from semilocal functionals, and a hybrid too can misplace such a shell.", "Only the nearest neighbours are listed, so longer bonds may be left out.", "The remaining notes are on the crystal's structure and ground state.", "The gap in r²SCAN is typically 20 to 30% too narrow, by our tests."], "caution": "Some of these results are doubtful; see the notes after them.", "structure": {"cell": {"a": 5.81, "c": 11.054}, "sites": [["Cd", "2a", 0, 0, 0], ["Cd", "2c", 0, 0.5, 0.25], ["Sn", "2b", 0, 0, 0.5], ["Si", "2d", 0, 0.5, 0.75], ["P", "8g", 0.2231, 0.2709, 0.6338]], "relaxed_in": "r²SCAN", "starting_structure": "a calculated one, made by putting other elements into a structure from the Materials Project or the Crystallography Open Database and relaxing it with the learned potential PET-OMat"}, "values": {"host_band_gap_eV": 1.95, "stable_charges": [1, 0, -1, -2], "transition_levels": [{"charges": "+1/0", "above_valence_band_eV": 0.03, "below_conduction_band_eV": 1.92}, {"charges": "0/-1", "above_valence_band_eV": 0.52, "below_conduction_band_eV": 1.43}, {"charges": "-1/-2", "above_valence_band_eV": 0.9, "below_conduction_band_eV": 1.05}]}, "ground_state": {"method": "r²SCAN", "program": "our DFT code", "energy_above_hull_meV_per_atom": 4, "magnetic_order": "none"}, "notes_on_the_results": {"notes": ["VASP then ran HSE06 on five of the defect's structures and on the perfect cell, with the atoms held. Those are the states that were stable in r²SCAN or might become so, with any other spin that lay lowest in PBEsol but that neither of the two could hold, and the hybrid hasn't tested any other charge. The valence-band top is the perfect cell's highest level, moved by r²SCAN's step from its k-point to the true top, and the gap of 2.0 eV is HSE06's by our DFT code. These values leave out spin–orbit coupling, which hardly changes the ground state's gap.", "As the Fermi level rises through the gap, the defect's charge goes from +1 to 0, then −1, then −2. (+1/0) lies 0.03 eV above the valence-band top and 1.92 eV below the conduction-band bottom. (0/−1) lies 0.52 eV above the valence-band top and 1.43 eV below the conduction-band bottom. (−1/−2) lies 0.90 eV above the valence-band top and 1.05 eV below the conduction-band bottom.", "Counting from the valence-band top, the study from r²SCAN's energies, in the same gap, has (+1/0) at 0.32 eV; (0/−1) at 0.71 eV; (−1/−2) at 1.12 eV.", "At a charge of +1, with two unpaired electrons and 76% of the atoms' spin on one Mn, it has 4 P at 2.32 Å, where Sn had 4 P at 2.52 Å. At a charge of 0, with three unpaired electrons and 83% of the atoms' spin on one Mn, it has 4 P at 2.35 to 2.38 Å, where Sn had 4 P at 2.52 Å. At a charge of −1, with four unpaired electrons and 90% of the atoms' spin on one Mn, it has 4 P at 2.38 Å, where Sn had 4 P at 2.52 Å. At a charge of −2, with five unpaired electrons and 96% of the atoms' spin on one Mn, it has 4 P at 2.42 Å, where Sn had 4 P at 2.52 Å.", "In HSE06 some of the charge is in a band at a charge of +3, so that state is left out.", "The level (+1/0) lies so near the valence-band top that the charge +1 may not be stable."]}, "run_times": {"this_property": ["Our DFT code, r²SCAN single point (8 atoms, 4×4×4 k-mesh): 9 s on 4 vCPUs (AMD EPYC).", "Our DFT code, HSE06 single point with band energies (8 atoms, 4×4×4 k-mesh, bands at 2 k-points): 47 s on 16 vCPUs (AMD EPYC).", "Our DFT code, r²SCAN single point with band energies (8 atoms, 5×5×5 k-mesh, bands at 4 k-points): 9 s on 4 vCPUs (AMD EPYC).", "Our DFT code, r²SCAN DFPT Γ-point phonons, permittivity and Born charges with their ground state (8 atoms, 75 k-points, 7×7×7 k-mesh for the density and further k-points of its own for the field's response): 45 s on 16 vCPUs (AMD EPYC).", "pydefect, finite-size charge corrections, 42 runs: 2 to 3 s each on 4 vCPUs (AMD EPYC), summing to 1.8 min.", "Its runs, timed or not, include those on the perfect crystal, and the semilocal search for the defect's structures."]}}